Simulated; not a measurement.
{"formula": "SrZnO2", "space_group": "Pna2_1", "property": "refractive index and optical absorption", "method": {"name": "r²SCAN by independent particles, moved to HSE06's gap, without excitons, local fields, phonons or spin–orbit coupling", "program": "dft", "known_error": "In our tests on 54 crystals with direct gaps over 1.2 eV, it missed the refractive index measured below the gap by 3% on average, while Abbe numbers were about a quarter too high, and absorption near the edge was often only half the measured."}, "notes": ["The onsets share the error of HSE06's gap. In our tests on 31 oxides and halides of Zn, Cd, Ga, In, Ge, Sn or Sb, HSE06's gap was nearly always narrower than the measured one, by 0.55 eV on average.", "The remaining notes are on the crystal's structure and ground state.", "The gap of an oxide of Zn, Cd, In or tetravalent Sn in r²SCAN is often half the real one."], "structure": {"cell": {"a": 6.274, "b": 7.218, "c": 5.542}, "sites": [["Sr", "4a", 0.1265, 0.1138, 0], ["Zn", "4a", 0.0728, 0.6309, 0.013], ["O", "4a", 0.0185, 0.5996, 0.3608], ["O", "4a", 0.1132, 0.1506, 0.4434]], "relaxed_in": "r²SCAN", "starting_structure": "a calculated one from the Alexandria database"}, "values": {"refractive_index_at_long_wavelengths": 1.84, "electronic_permittivity": 3.37, "refractive_index_at_589_nm": 1.88, "refractive_index_at_589_nm_by_polarisation": {"along a": 1.91, "along b": 1.87, "along c": 1.85}, "birefringence_at_long_wavelengths": 0.056, "birefringence_at_589_nm": 0.062, "abbe_number": 26, "onset_of_direct_absorption_at_1_per_μm_eV": 3.69, "onset_above_band_gap_eV": 0.06, "onset_of_direct_absorption_at_10_per_μm_eV": 4.52, "direct_absorption_at_589_nm_per_μm": 0, "efficiency_of_an_ideal_solar_cell_0.5_μm_thick_by_direct_absorption_percent": 0.6}, "ground_state": {"method": "r²SCAN", "program": "dft", "energy_above_hull_meV_per_atom": 87, "magnetic_order": "none"}, "notes_on_the_results": {"notes": ["Every transition is moved up by 1.13 eV, which makes the least direct gap 3.63 eV, as in HSE06. That is also its band gap.", "The transition across r²SCAN's least direct gap, at Γ, is allowed: its Kane energy 2|p|²/m is 1.06 eV, as a mean over polarisations (0.00 along a, 0.00 along b and 3.2 along c).", "Some polarisation reaches 1 per μm at 3.63 eV, and at 3.86 eV all of them do, a spread of 0.22 eV. By axis, it is first reached at 3.86 eV along a, 3.81 eV along b and 3.63 eV along c.", "Up to 11 eV, the mean ε₂, smoothed, has a peak of 3.4 at 8.2 eV.", "The remaining notes are on the crystal's structure and ground state.", "The crystal lies 87 meV per atom above another structure of this formula, a measured one (COD 1540012) in space group Pnma."]}, "run_times": {"this_property": ["HSE06 single point with band energies (16 atoms, 32 k-points, bands at 1 k-point): 41 s on 16 vCPUs (AMD EPYC).", "r²SCAN single point with independent-particle optics, 2 runs (16 atoms, 72 k-points): 28 s (1 k-point for the optics, 44 empty bands) and 4.9 min (73 empty bands) on 4 vCPUs (AMD EPYC).", "Together these used 32 vCPU-minutes."]}}